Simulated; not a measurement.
{"formula": "TiTaN2", "space_group": "P4/mmm", "property": "electric field gradients and quadrupole couplings", "method": {"name": "r²SCAN", "program": "dft", "known_error": "In our tests on 74 crystals, 83 quadrupole couplings of various elements lay typically 10% from the measured ones, and within 25% four times in five, though small ones can be far off."}, "notes": ["The gradients are for atoms at rest. Vzz is the tensor's principal value of largest size. A coupling is the size of eQVzz/h, for the isotope's tabulated quadrupole moment Q (Stone, IAEA, INDC(NDS)-0833, 2021). A site's number counts its element's sites in the structure's order.", "Spin–orbit coupling is left out, which can move the gradients at and beside Ta. In our tests it moved some heavy elements' by next to nothing, and Bi's in Bi₂Se₃ by over half."], "caution": "Some of these results are doubtful; see the notes after them.", "values": {"sites": {"Ti": {"Vzz_1e21_V_per_m2": null}, "Ta": {"Vzz_1e21_V_per_m2": -4.59, "asymmetry": 0.0, "isotope": "181Ta", "quadrupole_coupling_size_MHz": 351, "highest_NQR_line_MHz": 75.3}, "N1": {"Vzz_1e21_V_per_m2": 0.01}, "N2": {"Vzz_1e21_V_per_m2": -0.42, "asymmetry": 0.0, "Vzz_axis": "along c (towards a neighbouring Ta)", "isotope": "14N", "quadrupole_coupling_size_MHz": 0.207, "highest_NQR_line_MHz": 0.155}}}, "structure": {"cell": {"a": 3.061, "c": 4.31}, "sites": [["Ti", "1a", 0, 0, 0], ["Ta", "1d", 0.5, 0.5, 0.5], ["N", "1b", 0, 0, 0.5], ["N", "1c", 0.5, 0.5, 0]], "relaxed_in": "r²SCAN", "starting_structure": "an ordered model of a disordered alloy, made by putting other elements into a structure from the Materials Project or the Crystallography Open Database and relaxing it with the learned potential PET-OMat"}, "ground_state": {"method": "r²SCAN", "program": "dft", "energy_above_hull_meV_per_atom": 154, "magnetic_order": "none"}, "notes_on_the_results": {"notes": ["In 10²¹ V/m², Vzz comes out as −0.07 (asymmetry 0.00) at Ti. That isn't given as a value, since it changes much with the k-points.", "By Löwdin's projections, N1's p orbital along the axis of Vzz holds 1.43 electrons, and the two across it 1.43 each on average; N2's p orbital along the axis of Vzz holds 1.44 electrons, and the two across it 1.43 each on average. These counts move charge from anions to cations, so they compare only between sites with like neighbours, and to about 0.03 electron. In our tests an imbalance of under 0.2 electron followed the gradient poorly.", "At Ta, a coarser mesh of k-points may change the gradient by up to a quarter, or by 0.04 × 10²¹ V/m² where it is small.", "At N1 the asymmetry comes out as 0.00, with Vzz along c (towards a neighbouring Ti), and 14N's coupling and highest NQR line as 0.0027 and 0.002 MHz. Only Vzz is given as a value, and it shows only that the gradient is near zero, since in a metal so small a one may be mostly the k-mesh's noise."]}, "run_times": {"this_property": ["r²SCAN single point with electric field gradients (4 atoms, 24,336 k-points): 6 s on 16 vCPUs (AMD EPYC).", "r²SCAN single point with electric field gradients (4 atoms, 9,386 k-points): 14 s on 4 vCPUs (AMD EPYC).", "r²SCAN single point (4 atoms, 4,950 k-points): 8 s on 4 vCPUs (AMD EPYC).", "Together these used 3.1 vCPU-minutes."]}}